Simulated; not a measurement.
{"formula": "Rb2ZnSe2", "space_group": "Ibam", "property": "electric field gradients and quadrupole couplings", "method": {"name": "r²SCAN+rVV10", "program": "dft", "known_error": "In our tests on 74 crystals, 83 quadrupole couplings of various elements lay typically 10% from the measured ones, and within 25% four times in five, though small ones can be far off."}, "notes": ["The gradients are for atoms at rest. Vzz is the tensor's principal value of largest size. A coupling is the size of eQVzz/h, for the isotope's tabulated quadrupole moment Q (Stone, IAEA, INDC(NDS)-0833, 2021).", "The remaining notes are on the crystal's structure and ground state.", "The gap in r²SCAN+rVV10 is typically 20 to 30% too narrow, by our tests."], "values": {"sites": {"Rb": {"Vzz_1e21_V_per_m2": -2.58, "asymmetry": 0.72, "isotope": "87Rb", "quadrupole_coupling_size_MHz": 8.32, "highest_NQR_line_MHz": 4.51}, "Zn": {"Vzz_1e21_V_per_m2": -1.12, "asymmetry": 0.68, "Vzz_axis": "along c", "isotope": "67Zn", "quadrupole_coupling_size_MHz": 3.3, "highest_NQR_line_MHz": 0.92}, "Se": {"Vzz_1e21_V_per_m2": -13.2, "asymmetry": 0.13}}}, "structure": {"cell": {"a": 7.098, "b": 13.625, "c": 6.515}, "sites": [["Rb", "8j", 0.1713, 0.3548, 0], ["Zn", "4a", 0, 0, 0.25], ["Se", "8j", 0.1834, 0.1008, 0]], "relaxed_in": "r²SCAN+rVV10", "starting_structure": "a calculated one, made by putting other elements into a structure from the Materials Project or the Crystallography Open Database and relaxing it with the learned potential PET-OMat"}, "ground_state": {"method": "r²SCAN+rVV10", "program": "dft", "energy_above_hull_meV_per_atom": 0, "magnetic_order": "none"}, "run_times": {"this_property": ["r²SCAN+rVV10 single point with electric field gradients (10 atoms, 128 k-points): 24 s on 4 vCPUs (Intel Xeon)."]}}